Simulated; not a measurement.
{"formula": "Mg2HgS3", "space_group": "Fdd2", "property": "point defect", "of": {"defect": "Pm on Hg's site"}, "method": {"name": "r²SCAN supercell at one k-point, searched from several starting structures in PBEsol, corrected for its size, and set against HSE06's band edges, with the 4f electrons of Pm held in the core, as many as Pm³⁺ has", "program": "VASP 6.6.1, with our DFT code for the band edges and the permittivity, and pydefect 0.10.1 for the correction", "known_error": "This sort of defect wasn't checked systematically, but donors' levels deeper than 0.1 eV were 0.4 eV from measured ones on average, and anion vacancies' 0.6 eV; any level at which the 4f shell of Pm gains or loses an electron is missing, and so is any charge that needs one; formation energies were 0.5 eV off for Schottky and Frenkel pairs, nearly all in halides, and a like calculation of neutral oxygen vacancies was 0.8 eV off."}, "notes": ["Charges from +1 to −1 were calculated, in a supercell of 72 atoms whose images lie 11.5 Å apart. There, at one mean-value k-point, away from Γ, VASP relaxed twelve defect structures with PBEsol, and then, with r²SCAN, the best at each charge that the defect held. A relaxation stops, often at its first step in the second functional, once it is predicted to gain under 4 meV more in the first or 8 meV in the second, and that gain is counted. One that runs out of steps may have up to 50 meV left. The size correction (after Kumagai and Oba) uses a static permittivity of 9.1 to 9.9 by axis.", "The 4f electrons of Pm are held in the core, so any band edge, level or trapping that they would bring is left out.", "This Pm has its usual valence at a charge of +1, so at −1 the last electrons may be trapped on the host's atoms beside it. Only the nearest neighbours are listed, so longer bonds may be left out. HSE06 often makes so wide a gap too narrow, by a few tenths of an eV or, in the widest, by over 2 eV, so levels may lie further from one edge or both than is given, and one just inside the true gap may be missed. The edges' error also passes into the formation energies of charged states, and of those with a shallow or localised carrier.", "The remaining notes are on the crystal's structure and ground state.", "The gap in r²SCAN is typically 20 to 30% too narrow, by our tests."], "caution": "Some of these results are doubtful; see the notes after them.", "structure": {"cell": {"a": 8.116, "b": 24.353, "c": 11.504}, "sites": [["Mg", "8a", 0, 0, 0], ["Mg", "8a", 0, 0, 0.4986], ["Mg", "16b", 0.0015, 0.1657, 0.4978], ["Hg", "16b", 0.0004, 0.3312, 0.4989], ["S", "16b", 0, 0.2455, 0.3684], ["S", "16b", 0.0102, 0.0811, 0.875], ["S", "16b", 0.0092, 0.4173, 0.8775]], "relaxed_in": "r²SCAN", "starting_structure": "a calculated one from the Alexandria database"}, "values": {"host_band_gap_eV": 2.75, "stable_charges": [1, -1], "further_charges_may_be_stable": true, "transition_levels": [{"charges": "+1/-1", "above_valence_band_eV": 2.63, "below_conduction_band_eV": 0.12}], "formation_energy_with_fermi_level_at_valence_band_top_eV": {"+1": -0.48, "-1": 4.78}, "formation_energy_with_fermi_level_in_mid_gap_eV": 0.9, "growth_for_these_energies": {"favours_the_defect": "most", "chemical_potentials_from_elements_at_0_K_eV": {"Pm": -5.27, "Hg": 0.0}, "in_equilibrium_with": ["the phases into which the crystal would decompose, in its place", "elemental Hg", "solid HgS from the Materials Project", "solid Pm₂S₃ (structure by analogy)"]}}, "ground_state": {"method": "r²SCAN", "program": "our DFT code", "energy_above_hull_meV_per_atom": 34, "magnetic_order": "none"}, "notes_on_the_results": {"notes": ["Aligned by the mean electrostatic potential, HSE06's valence-band top lies 0.40 eV below r²SCAN's, and its conduction-band bottom 0.15 eV above r²SCAN's, whose gap is 2.20 eV with the supercell's settings. These values leave out spin–orbit coupling, which hardly changes the ground state's gap. Unless it is said below, a deep level stays put while those edges move, so its depth changes by that edge's shift.", "The level (+1/−1) takes more than one electron at once, but there the charge 0 lies 0.05 eV higher with its electron self-trapped (and its self-interaction taken out), so near that a negative U isn't shown.", "At a charge of +1, it has 4 S at 2.67 to 2.70 Å, where Hg had 4 S at 2.57 Å. At a charge of −1, it has 4 S at 2.62 to 2.80 Å and 1 Hg at 2.98 Å, where Hg had 4 S at 2.57 Å, and one Hg atom has moved 1.4 Å towards the defect's site.", "These energies put the crystal 34 meV per atom above its competing phases of other formulas, so it is taken as level with them, which narrows the chemical potentials' range or fixes them.", "These further numbers aren't settled. The distortion that traps the electron costs 0.80 eV, so that its light would peak at 1.88 eV.", "With the Fermi level at the valence-band top, the formation energy is 2.20 eV at a charge of 0. By these runs that charge is never stable.", "With the Fermi level less than 0.48 eV above the valence-band top its energy is below zero, so it would form until it had pushed the Fermi level back."]}, "run_times": {"this_property": ["Our DFT code, r²SCAN single point (24 atoms, 25 k-points): 18 s on 4 vCPUs (AMD EPYC).", "Our DFT code, HSE06 single point (24 atoms, 25 k-points): 1.7 min on 32 vCPUs (AMD EPYC).", "Our DFT code, r²SCAN single point with band energies (24 atoms, 32 k-points, bands at 4 k-points): 32 s on 4 vCPUs (AMD EPYC).", "Our DFT code, r²SCAN DFPT Γ-point phonons, permittivity and Born charges with their ground state (24 atoms, 32 k-points, further k-points of its own for the field's response): 3.4 min on 16 vCPUs (AMD EPYC).", "pydefect, finite-size charge corrections, 14 runs: 2 to 6 s each on 4 vCPUs (AMD EPYC), summing to 45 s.", "Its runs, timed or not, include those on the perfect crystal, and any on an element, but not those behind its hull of competing phases."]}}